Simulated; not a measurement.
{"formula": "GaSe", "space_group": "P6_3/mmc", "property": "orbital make-up of the electronic states", "method": {"name": "r²SCAN+rVV10, with Löwdin's projections of the states", "program": "our DFT code", "known_error": "In our tests on 61 crystals, our DFT code and VASP agreed within 0.05 eV on a centre and 1 point on a share nine times in ten, but another choice of orbitals often changes a share by 10 to 60% of itself, and typically moves a centre by 0.1 eV, or by 0.3 for an early metal's d and 0.7 for a metal's p."}, "notes": ["Our DFT code projects the states on free atoms' orbitals, made orthogonal by Löwdin's method, and our own script averages over energy, so counts and shares are approximate.", "A shell's centre is the mean energy of the middle 80% of its filled states, over all its element's atoms, and its marks are the means around their 10% and 90% points. Its count includes its share of the bonds, so a formally empty shell has one too.", "Energies are from the valence-band top, and states are counted down to −17 eV. A shell may have gaps between its marks, so its centre is a mean and needn't be a level. Weight in a distant band can pull a mark far out, and the centre too.", "The shares of the highest filled and the lowest empty state are means over any states that are degenerate with them. Those within 0.3 eV can differ, since a flatter band nearby can outweigh that state.", "The rest of the states lies in shells that aren't named, such as most elements' outer s, or in no orbital, as between the atoms.", "These states are calculated without spin–orbit coupling, which would split Se 4p.", "The remaining notes are on the crystal's structure and ground state.", "The gap in r²SCAN+rVV10 is typically 20 to 30% too narrow, by our tests."], "values": {"filled_shells": {"Ga 4s": {"electrons_per_atom": 1.1, "centre_eV": -6.87, "lower_mark_eV": -12.1, "upper_mark_eV": -3.1}, "Ga 4p": {"electrons_per_atom": 1.8, "centre_eV": null, "lower_mark_eV": null, "upper_mark_eV": -1.7}, "Se 4p": {"electrons_per_atom": 4.4, "centre_eV": -3.28, "lower_mark_eV": -6.5, "upper_mark_eV": -1.5}}, "shares_within_0.3_eV_of_the_valence_band_top_percent": {"Se 4p": 72, "Ga 4p": 19, "Ga 4s": 6, "the rest": 3}, "shares_within_0.3_eV_of_the_conduction_band_bottom_percent": {"Ga 4p": 34, "Se 4p": 27, "Ga 4s": 24, "the rest": 16}, "shares_of_the_highest_filled_state_percent": {"Se 4p": 75, "Ga 4p": 17, "Ga 4s": 5, "the rest": 3}, "shares_of_the_lowest_empty_state_percent": {"Ga 4s": 38, "Ga 4p": 18, "Se 4p": 17, "the rest": 27}}, "structure": {"cell": {"a": 3.754, "c": 16.118}, "sites": [["Ga", "4f", "1/3", "2/3", 0.1746], ["Se", "4f", "1/3", "2/3", 0.6027]], "relaxed_in": "r²SCAN+rVV10", "starting_structure": "a measured one from the Crystallography Open Database"}, "ground_state": {"method": "r²SCAN+rVV10", "program": "our DFT code", "energy_above_hull_meV_per_atom": 0, "magnetic_order": "none"}, "notes_on_the_results": {"notes": ["Part of Ga 4p lies far down, among the s bands, which pull its lower mark down to −13.6 eV, and can pull its centre too, which comes out at −4.97 eV, so neither is given as a value."]}, "run_times": {"this_property": ["Our DFT code, r²SCAN+rVV10 single point with density of states (8 atoms, 192 k-points, 1,156-point k-mesh for the density of states): 10 s on 16 vCPUs (Intel Xeon)."]}}